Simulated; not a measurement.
{"property": "XPS core-level shifts at a defect", "host": "bulk 2H-MoS₂", "formula": "MoS2", "space_group": "P6_3/mmc", "defect": "C on a site of S next to Ti on a site of Mo", "symbol": "C_S–Ti_Mo(0)", "charge": 0, "series": ["Core-level shifts of the host's atoms around a guest on a site of S next to Ti on a site of Mo in bulk 2H-MoS₂"], "method": "Every value is calculated by DFT, and not measured, in the plane-wave PAW program VASP 6.6.1. The cell has 120 sites, on the measured lattice (Physical Review B 65, 0921051, 2002), with one mean-value k-point, a cutoff of 410 eV and the PAW files C, Mo_sv, S_GW and Ti_sv. The start is the lowest state of this charge in an earlier search of many sites, shapes and spins, in r²SCAN and HSE06. Its relaxation is in the meta-GGA r²SCAN, as a closed shell. That state's bonds, charges and core levels are used to choose at most three atoms, within 5.5 Å of the defect. On that structure, r²SCAN, the screened hybrid HSE06 and the GGA PBEsol give each one's binding energy as the difference of two total energies (ΔSCF), without and with a whole core hole. Its electron leaves the cell, the valence electrons relax, and the atoms and the other core electrons are held. The hole has no spin, and there is no spin–orbit coupling. Such an energy holds a constant of the PAW file, so only its shift is given, from a reference in the same supercell. Our own code aligns each cell with the perfect one by its far atoms' core levels, and takes out the potential of a charged defect's images, as Kumagai and Oba's point charges (Phys. Rev. B 89, 195205) in the crystal's calculated static permittivity. Bader charges are from critic2, with the smooth valence density summed in the whole density's basins, so they can differ from all-electron ones. The warm-ups start from neutral atoms' density, which in a charged cell draws a harmless warning from VASP's mixer (BRMIX).", "definitions": "A positive shift is to a higher binding energy. It's that between two peaks of one sample, with one Fermi level, in the limit of few defects. A defect that moves the Fermi level also moves all the peaks together, which isn't counted. A charged defect's own potential is counted, with no screening by free carriers or by a nearby defect of the other sign. The initial-state part is from the Kohn–Sham core level in the ground state, and the screening part is the rest, which is negative where the electrons screen the hole better than at the reference. The final state is the one that an SCF with a closed shell reached, and there are no satellites, widths or intensities. Few atoms lie beside a dilute defect, so a shift doesn't show that its peak could be seen. A small v is a vacancy.", "lab_check": "This method missed its lab check, whose mark was a mean miss of 25%. On 36 shifts of a host's atom with one or two known bonds changed, r²SCAN's mean miss was 0.63 eV, or 56% of the measured shifts' mean size (59% in HSE06 and 52% in PBEsol). Of the 34 that were measured at 0.3 eV or more, it gave 33 the right sign and 1 almost no shift, but it gave the smaller shift of Si–H in silicon the wrong sign. All are lines of O, C, Si, Ge or As, so no metal's line was checked, and none was measured at a lone defect in a bulk crystal. They are of the same bond at a surface, at an interface or in a film, where its strain, screening and charge differ. Our shift was too large in 13 of the 14 where our defect was charged (mostly O–H), and too small in 15 of the 22 where it was neutral. On 6 shifts between two forms of a guest, mostly in heavily doped or implanted samples, r²SCAN's mean miss was 2.55 eV (89%), with every sign right. Most of that miss is from two shifts in SiO₂ between forms of opposite charge, which it made about 2.5 times too large.", "known_error": "In our tests in r²SCAN, a cell about twice as large moved 35 shifts at 16 charged defects by a mean 0.02 eV (1.5% of their mean size) and at most 0.08, and 12 shifts at 6 neutral ones by a mean 0.04 eV (6%) and at most 0.15, at a deep defect in silicon. A cutoff of 600 eV with harder PAW files for the light elements moved 20 shifts by a mean 0.01 eV (0.7%). Like atoms' core levels in the perfect cells differ by up to 0.04 eV, and mostly by under 0.01, so a shift of under 0.1 eV means little. Searching 61 defects again, with three times the random moves, found a lower state at 7 of their 183 stable charges (4%).", "notes": ["In our tests on a few gas molecules, the frozen core of this PAW file for S made S 2p shifts about 6% larger than all-electron ΔSCF's in PySCF."], "lines": [{"line": "C 1s", "atom": "C1", "which": "the defect's own C", "neighbours_in_r²SCAN": "2 Mo at 1.99 to 2.00 Å, 1 S at 2.01 Å and 1 Ti at 2.05 Å", "Bader_charge_in_r²SCAN_e": -0.89, "against": "the line of C_S(-2) in the same crystal", "no_value": {"r²SCAN": "With the core hole, the far atoms feel about half of the usual charge or less, by a rough test of ours. So unless a filled defect level is only polarised, the valence band may have given the defect much of an electron, leaving a hole spread over the cell, whose energy this cell can't give."}}, {"line": "Ti 2p", "atom": "Ti2", "which": "the defect's own Ti", "neighbours_in_r²SCAN": "1 C at 2.05 Å and 5 S at 2.38 to 2.43 Å", "Bader_charge_in_r²SCAN_e": 1.64, "against": "the line of Ti_Mo(-2) in the same crystal", "no_value": {"r²SCAN": "With the core hole, the far atoms feel about half of the usual charge or less, by a rough test of ours. So unless a filled defect level is only polarised, the valence band may have given the defect much of an electron, leaving a hole spread over the cell, whose energy this cell can't give."}}, {"line": "S 2p", "atom": "S5", "which": "the S whose bonds the defect changes most, or one of several such, which is on or near a site of its own, 2.0 Å from the nearest part of the defect", "neighbours_in_r²SCAN": "1 C at 2.01 Å, 2 Mo at 2.42 Å and 1 Ti at 2.43 Å", "Bader_charge_in_r²SCAN_e": -0.45, "against": "the line of S in the perfect crystal", "note": "With the hole the lowest empty level lies only 0.16 eV in r²SCAN and 0.14 eV in PBEsol above the highest filled one, at this k-point. So some charge may have fallen towards that hole, or another final state may lie close by, and this shift is less sure.", "shift_eV": {"r²SCAN": 0.55, "HSE06": 0.63, "PBEsol": 0.5}, "agreement_between_methods": "The three methods agree on the sign. They span 0.13 eV, or 23% of their mean size.", "parts_in_r²SCAN_eV": {"initial_state": 0.57, "screening": -0.02}, "alignment_and_images_included_in_r²SCAN_eV": -0.1, "reference_sites_in_r²SCAN": [{"neighbours": "3 Mo at 2.40 Å", "Bader_charge_e": -0.63}]}], "structure_in_r²SCAN": {"shape": "One C lies between the sites, with 2 Mo at 1.99 to 2.00 Å, 1 S at 2.01 Å and 1 Ti at 2.05 Å. One Ti lies on a 6-fold site of Mo, with 1 C at 2.05 Å and 5 S at 2.38 to 2.43 Å. A 3-fold site of S is empty, 1.06 Å from the C and 2.49 Å from the Ti. Those two atoms are 2.05 Å apart.", "largest_force_eV_per_Å": 0.02, "triplet_above_the_closed_shell_at_this_structure_and_k_point_eV": 0.19, "nearest_and_most_shifted_atoms": {"columns": "atom, x, y and z (Å from the defect's middle), Bader charge (e), and initial-state shift (eV; C 1s, Mo 3d, S 2p and Ti 2p) from its own site in the perfect crystal, or for one of the defect's own atoms from its reference", "rows": ["C1 0.589 -0.345 0.183 -0.89 +2.12", "Ti2 -1.130 0.658 0.692 +1.64 +1.07", "Mo3 0.533 -2.251 0.763 +1.33 -0.24", "Mo4 2.212 0.666 0.757 +1.33 -0.25", "S5 0.523 -0.300 2.191 -0.45 +0.57", "S6 -1.018 2.454 -0.860 -0.73 -0.41", "S7 -2.632 -0.339 -0.859 -0.73 -0.40", "S8 -1.051 2.496 2.226 -0.72 -0.44", "S9 -2.685 -0.333 2.223 -0.72 -0.42", "Mo10 -2.624 3.389 0.660 +1.26 -0.11", "Mo11 -4.244 0.581 0.659 +1.26 -0.12", "S12 3.666 -0.300 -0.866 -0.64 -0.05", "S13 2.092 -3.034 -0.864 -0.64 -0.05", "S14 -1.034 -3.045 -0.867 -0.64 -0.08", "S15 2.129 2.420 -0.869 -0.65 -0.09", "Mo16 0.572 3.384 0.686 +1.27 -0.09"]}, "references": {"C_S(-2)": "One C lies 0.51 Å from a 3-fold site of S, with 3 Mo at 2.02 to 2.03 Å.", "Ti_Mo(-2)": "One Ti lies on a 6-fold site of Mo, with 6 S at 2.40 Å."}, "primitive_cell_Å": ["3.1690 0.0000 0.0000", "-1.5845 2.7444 0.0000", "0.0000 0.0000 12.3240"], "supercell_matrix": [[4, 0, 0], [0, -1, -1], [3, 5, 0]], "nearest_image_Å": 12.7}, "run_times": ["r²SCAN relaxation in VASP, with core levels and a triplet's single point, 3 runs (120 atoms): 610 to 680 s each on 16 vCPUs (AMD EPYC, Intel Xeon).", "r²SCAN relaxation of the perfect cell in VASP, with core levels (120 atoms): 295 s on 16 vCPUs (AMD EPYC).", "r²SCAN single point in VASP, and its Bader charges in critic2, 4 runs (120 atoms): 220 to 639 s each on 16 vCPUs (AMD EPYC).", "r²SCAN single points without a core hole and with each, in VASP, from a semilocal warm-up, 4 runs (120 atoms): 483 to 1,855 s each on 16 vCPUs (AMD EPYC, Intel Xeon).", "HSE06 single point without a core hole, in VASP, from a semilocal warm-up, 2 runs (120 atoms): 1,136 to 1,274 s each on 16 vCPUs (AMD EPYC, Intel Xeon).", "HSE06 single point with a core hole, in VASP, from a semilocal warm-up, 2 runs (120 atoms): 1,274 to 1,498 s each on 16 vCPUs (AMD EPYC).", "PBEsol single points without a core hole and with each, in VASP, from a semilocal warm-up, 2 runs (120 atoms): 191 to 392 s each on 16 vCPUs (AMD EPYC).", "PBEsol single point without a core hole, in VASP, from a semilocal warm-up (120 atoms): 118 s on 16 vCPUs (AMD EPYC)."]}